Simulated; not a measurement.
{"title": "The residual resistivity of Al5Mo (space group R-3c) with a long-range order of 0.74", "composition, at.%": {"Al": 83.3, "Mo": 16.7}, "the perfect crystal": "Al5Mo (space group R-3c), R-3c (167)", "series": ["The residual resistivity of Al5Mo (space group R-3c) as it loses its order", "The residual resistivity of aluminides with a long-range order of about 0.75"], "method": "The Kubo–Greenwood formula, summed by our own script on the levels and velocities of plane-wave PAW DFT in VASP 6.6.1, in r²SCAN, PBEsol and LDA, all on structures that PBEsol relaxed at 400 eV on 2×2×2 k-points. Each method has one self-consistent run on each cell, on 8 other inequivalent k-points, at 400 eV, with a Gaussian smearing of 0.1 eV and the PBE PAW datasets Al and Mo. The runs have no spin, and no moments were tried. A periodic cell conducts perfectly by itself, so each one's conductivity, as a mean over directions, was summed with an added scattering rate η of 0.1 to 0.5 eV (a Lorentzian's half width), and fitted to 1/(ρ + aη) + cη. The result is the cells' mean ρ, and the extrapolation is our own. The atoms are at rest, so it leaves out phonons, as well as grain boundaries, surfaces, spin–orbit coupling and localisation beyond the cell.", "structures found by": "Three supercells of different shapes each had 160 Al and 32 Mo sites. In each, 7 random atoms of each element swapped places. The long-range order is 1 less the shares of each element's sites that hold the other, so that 0 is random. Each cell was shaken and relaxed on the learned potential PET-MAD, and PBEsol then relaxed its atoms and its cell. The disorder is frozen in, and wasn't annealed. We didn't calculate whether the crystal would hold so much, or would hold it in this form, so a real film may instead have other defects, clusters or a second phase.", "our tests": "We compared about 680 of our results with about 3 defects for each 100 sites, in PBEsol, with the dilute limit by another method and program, which they needn't match exactly. In hosts with ample carriers, about 530 defects with no spin gave a median of 0.99 times that limit, with four fifths between 0.78 and 1.22 times, and all between 0.3 and 2.5. Another 70 weak scatterers, whose limit is under 5 µΩ·cm, gave 0.8 to 2.3 times, and 34 that were run with spin 0.2 to 1.9. In semimetals and other hosts with few carriers, 46 gave 0.1 to 3.3 times. That leaves out the cases that we call unresolved and ten whose guests lay in another place, and no larger amount was compared. The functionals share these errors, so their spread is no bound on them.", "lab check": "This method narrowly passed its lab check on crystals. r²SCAN (or PBEsol, for three with moments) was off by a factor of 1.32 on average, where our limit for passing is 1.35, against the measured residual resistivities of 21 crystals with 2 to 26% of vacancies or solutes. It gave 0.6 to 1.3 times the measured value, but 3.5 times for one nitride whose perfect crystal is unstable. It put in the right order all ten pairs that differ only in amount, and whose measured values differ by over 20%. None had interstitials or exchanged atoms, and none was of NiAl, TiN, Ru, Mo, Rh or Ir.", "results": {"r²SCAN": {"the residual resistivity, in µΩ·cm": 227, "the same from each cell alone, µΩ·cm": [222, 225, 235], "the same from η of 0.2 to 0.6 eV, µΩ·cm": 224, "the same for the perfect crystal, which should give zero, µΩ·cm": 1.4, "states at the Fermi level, per eV and atom": 0.31, "the perfect crystal's states there": 0.25, "energy over the perfect crystal, eV per atom": 0.082}, "PBEsol": {"the residual resistivity, in µΩ·cm": 220, "the same from each cell alone, µΩ·cm": [215, 221, 225], "the same from η of 0.2 to 0.6 eV, µΩ·cm": 217, "the same for the perfect crystal, which should give zero, µΩ·cm": 1.6, "states at the Fermi level, per eV and atom": 0.34, "the perfect crystal's states there": 0.26, "energy over the perfect crystal, eV per atom": 0.076}, "LDA": {"the residual resistivity, in µΩ·cm": 220, "the same from each cell alone, µΩ·cm": [214, 221, 224], "the same from η of 0.2 to 0.6 eV, µΩ·cm": 216, "the same for the perfect crystal, which should give zero, µΩ·cm": 1.6, "states at the Fermi level, per eV and atom": 0.34, "the perfect crystal's states there": 0.26, "energy over the perfect crystal, eV per atom": 0.077}}, "the methods' range, as % of their mean": 3, "each element's rough share of the states at the Fermi level within the atoms' spheres, in r²SCAN, %": {"Al": 26, "Mo": 74}, "the relaxed cells, in PBEsol": {"density, g/cm³": 4.17, "the perfect crystal's density, g/cm³": 4.21, "swelling over the perfect crystal with as many sites, % by volume (unsure by 0.5 points or more)": 1.0, "the largest principal strain of any cell against the perfect crystal, at equal volumes, % (unsure by up to 2 points)": 2.4, "rms move of the atoms from their sites, Å": 0.11, "shortest and typical distance from an atom of the first element to the nearest of the second, Å": {"Mo–Mo": [2.52, 3.73], "Mo–Al": [2.57, 2.68], "Al–Al": [2.59, 2.7]}}, "the first cell": {"vectors, Å": [[-9.729, 5.537, 8.891], [-9.692, -5.569, -8.828], [-0.046, -11.403, 9.052]], "atoms, Å": [["Al", -7.31, -12.7, 4.64], ["Al", -6.64, -2.91, 2.24], ["Al", -8.17, -0.21, 6.64], ["Al", -7.27, -1.54, -0.02], ["Al", -17.0, -7.17, 4.6], ["Al", -6.53, -0.11, 2.15], ["Al", -7.27, -1.53, 9.02], ["Al", -5.81, -1.53, 6.6], ["Al", -8.97, -1.44, 2.32], ["Al", -9.73, -8.52, 4.6], ["Al", -9.0, 1.35, 2.23], ["Al", -10.5, -7.19, 15.78], ["Al", -9.78, -8.53, 8.94], ["Al", -10.48, 1.34, 6.75], ["Al", -9.75, -8.52, -4.4], ["Al", -8.92, -7.29, 11.27], ["Al", -9.74, 2.86, 8.97], ["Al", -8.07, 2.69, 6.68], ["Al", -11.35, -8.63, 11.24], ["Al", -9.71, -8.61, 13.56], ["Al", -12.17, -4.27, 4.66], ["Al", -11.35, -5.81, 11.23], ["Al", -3.28, -8.56, 6.74], ["Al", -12.19, -4.4, 8.96], ["Al", -3.33, -11.36, 6.81], ["Al", -12.04, -4.2, -4.45], ["Al", -11.33, -2.99, 11.28], ["Al", -2.58, -9.94, 9.06], ["Al", -0.89, -9.94, 6.84], ["Al", -13.76, -4.32, 11.22], ["Al", -12.15, -4.22, 0.07], ["Al", -12.13, -7.21, 13.53], ["Al", -1.66, -2.81, 2.34], ["Al", -12.89, -5.59, -2.22], ["Al", -2.44, -1.37, 0.0], ["Al", -3.34, -2.83, 6.71], ["Al", -12.16, -7.13, 4.51], ["Al", -1.64, -0.04, 2.26], ["Al", -12.16, -7.12, 0.2], ["Al", -10.57, -7.07, -2.1], ["Al", -4.07, -1.42, 2.23], ["Al", -14.61, -0.21, 4.63], ["Al", -4.16, -7.06, 2.34], ["Al", -5.71, -4.29, 6.72], ["Al", -4.88, -5.67, 0.07], ["Al", -5.78, -7.14, 6.77], ["Al", -14.5, -11.41, 4.55], ["Al", -4.05, -4.31, 2.31], ["Al", -4.93, -5.77, 9.03], ["Al", -3.35, -5.74, 6.72], ["Al", -6.61, -5.59, 2.35], ["Al", -14.56, -11.37, 9.05], ["Al", -4.89, -8.52, 4.61], ["Al", -4.16, -10.05, 11.18], ["Al", -15.33, -12.83, 6.81], ["Al", -4.99, -8.61, 8.87], ["Al", -15.33, -4.2, -2.21], ["Al", -14.61, -2.94, 4.54], ["Al", -4.03, -7.31, 11.13], ["Al", -14.52, -2.77, 0.14], ["Al", -12.91, -2.81, -2.25], ["Al", -6.55, -8.61, 11.22], ["Al", -7.32, -4.22, 4.66], ["Al", -6.53, -5.81, 11.23], ["Al", -17.83, -8.58, 6.86], ["Al", -7.29, -4.42, 8.99], ["Al", -17.83, -11.36, 6.86], ["Al", -7.34, -4.27, -4.4], ["Al", -6.53, -2.99, 11.23], ["Al", -17.17, -9.94, 9.16], ["Al", -15.39, -10.04, 6.78], ["Al", -8.86, -4.32, 11.27], ["Al", -7.24, -7.18, 13.49], ["Al", -16.2, -2.78, 2.32], ["Al", -8.03, -5.7, -2.1], ["Al", -16.97, -1.33, 0.0], ["Al", -8.16, -8.48, -2.11], ["Al", -7.33, -7.11, 4.53], ["Al", -16.09, -0.06, 2.34], ["Al", -7.27, -7.09, 0.18], ["Al", -15.4, -1.6, 6.82], ["Al", -18.57, -1.4, 2.3], ["Al", -9.84, -0.18, 4.46], ["Al", -8.91, -1.35, 11.29], ["Al", -10.53, -9.88, -2.05], ["Al", -9.74, 0.0, 8.95], ["Al", -0.9, -7.1, 6.8], ["Al", -9.64, -11.33, 4.65], ["Al", -9.75, -11.3, 0.23], ["Al", -17.84, -5.8, 6.84], ["Al", -1.5, -5.53, 2.41], ["Al", -9.69, -0.1, 0.03], ["Al", -9.74, -2.97, 13.51], ["Al", -9.14, -15.53, 2.52], ["Al", -10.42, -1.48, -2.11], ["Al", -9.86, -14.08, 0.22], ["Al", -10.46, -4.24, -2.17], ["Al", -9.7, -2.87, 4.67], ["Al", -9.06, -12.84, 2.43], ["Al", -9.68, -2.97, 0.25], ["Al", -8.04, -2.89, -2.1], ["Al", -9.73, -2.94, 9.07], ["Al", -2.48, -4.28, 4.62], ["Al", -11.4, -11.5, 2.34], ["Al", -12.91, -8.63, 6.79], ["Al", -12.19, -9.91, 0.07], ["Al", -12.88, -11.39, 6.79], ["Al", -12.17, 1.21, 4.46], ["Al", -11.32, -8.59, 2.35], ["Al", -12.11, -10.0, 9.07], ["Al", -10.45, -10.05, 6.77], ["Al", -13.75, -9.92, 2.34], ["Al", -12.01, -12.82, 4.55], ["Al", -11.3, -2.71, 2.42], ["Al", -12.93, -0.04, 6.8], ["Al", -12.95, -2.89, 6.88], ["Al", -2.47, -7.1, 4.5], ["Al", -12.18, -1.45, 9.12], ["Al", -10.53, -1.58, 6.79], ["Al", -13.57, -1.37, 2.35], ["Al", -4.87, -0.05, 4.43], ["Al", -13.85, -7.09, 2.37], ["Al", -15.36, -4.35, 6.8], ["Al", -14.61, -5.68, 0.05], ["Al", -15.41, -7.15, 6.82], ["Al", -4.85, -11.29, 4.45], ["Al", -13.78, -4.32, 2.41], ["Al", -14.61, -5.77, 9.07], ["Al", -13.0, -5.82, 6.79], ["Al", -16.24, -5.58, 2.42], ["Al", -14.57, -8.57, 4.63], ["Al", -13.75, 1.34, 2.27], ["Al", -5.59, -1.45, -2.22], ["Al", -14.58, -8.58, 9.0], ["Al", -5.64, -4.23, -2.13], ["Al", -4.92, -2.88, 4.39], ["Al", -13.75, -7.23, 11.2], ["Al", -4.85, -2.87, 0.1], ["Al", -12.88, 2.68, 6.75], ["Al", -6.52, -14.16, 2.4], ["Al", -14.57, 2.72, 4.45], ["Al", -17.09, -4.35, 4.56], ["Al", -6.55, -11.39, 2.34], ["Al", -8.11, -8.75, 6.77], ["Al", -7.3, -9.9, 0.05], ["Al", -7.26, 1.3, 4.39], ["Al", -6.49, -8.5, 2.31], ["Al", -7.36, -10.03, 9.01], ["Al", -5.82, -10.12, 6.7], ["Al", -8.93, -9.92, 2.35], ["Al", -7.32, 1.33, 8.89], ["Al", -9.71, -5.7, -4.28], ["Al", -8.97, -7.04, 2.35], ["Al", -10.47, -4.33, 6.84], ["Al", -9.61, -5.66, 0.18], ["Al", -10.56, -7.12, 6.77], ["Al", -9.71, -5.73, 13.43], ["Al", -9.76, -5.86, 9.11], ["Al", -8.19, -5.73, 6.85], ["Al", -11.33, -5.57, 2.39], ["Mo", -8.09, -2.94, 6.98], ["Mo", -17.02, -7.23, 9.05], ["Mo", -7.3, -1.43, 4.34], ["Mo", -9.75, -8.44, 0.12], ["Mo", -12.15, -4.45, 13.46], ["Mo", -12.18, -7.17, 8.99], ["Mo", -2.48, -1.47, 4.49], ["Mo", -4.9, -5.71, 4.53], ["Mo", -14.56, -2.96, 9.03], ["Mo", -4.89, -8.63, 13.36], ["Mo", -7.24, -4.31, 0.02], ["Mo", -17.0, -10.0, 4.64], ["Mo", -7.37, -7.21, 9.0], ["Mo", -7.3, -7.08, -4.29], ["Mo", -18.55, -4.1, 2.23], ["Mo", -9.75, -11.34, -4.15], ["Mo", -11.47, -14.31, 2.4], ["Mo", -9.54, -2.76, -4.23], ["Mo", -2.35, -4.2, 0.17], ["Mo", -12.14, -9.97, 4.55], ["Mo", -12.17, -1.47, -0.07], ["Mo", -11.33, 0.08, 2.23], ["Mo", -2.59, -7.09, 8.83], ["Mo", -12.25, -1.53, 4.72], ["Mo", -4.98, -11.45, 8.98], ["Mo", -14.61, -5.76, 4.63], ["Mo", -4.94, -2.87, 8.91], ["Mo", -8.09, -11.61, 6.91], ["Mo", -7.23, -9.88, 4.41], ["Mo", -9.03, -4.26, 2.57], ["Mo", -9.74, -16.89, 0.24], ["Mo", -9.78, -5.71, 4.63]]}, "run_times": ["relaxations with the learned potential PET-MAD, and not DFT, 4 runs (192 atoms): 20 to 43 s each on 4 vCPUs (Intel Xeon).", "PBEsol relaxation, in VASP, 4 runs (192 atoms): 436 to 1,555 s each on 32 vCPUs (AMD EPYC).", "r²SCAN single point with optical matrix elements, in VASP, 6 runs (192 atoms): 635 to 1,557 s each on 32 vCPUs (AMD EPYC, Intel Xeon).", "PBEsol single point with optical matrix elements, in VASP, 6 runs (192 atoms): 429 to 988 s each on 32 vCPUs (AMD EPYC, Intel Xeon).", "LDA single point with optical matrix elements, in VASP, 6 runs (192 atoms): 628 to 890 s each on 32 vCPUs (AMD EPYC, Intel Xeon)."]}